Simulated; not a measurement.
{"property": "adsorption energy", "adsorbate": "CCTBA", "adsorbate_name": "dicobalt hexacarbonyl tert-butylacetylene", "adsorbate_formula": "C12H10Co2O6", "surface": "W(110), with half a layer of O in threefold hollows (2×1)", "series": ["Adsorption of CCTBA on metals with adsorbed O, changing the metal, with its usual cover of O"], "definition": "The energy of the slab with one adsorbate, less those of the relaxed clean slab and the free adsorbate, so that a negative one means binding. It has no zero-point, thermal or spin–orbit term.", "method": "Plane-wave PAW DFT, with a dipole correction and Gaussian smearing of 0.2 eV, extrapolated to none. r²SCAN+rVV10 relaxed the slabs at a cutoff of 570 eV with a shifted 2×2 mesh, and their energies are single points with a shifted 3×3 mesh. rev-vdW-DF2 and vdW-DF2 each relaxed the lowest structure and its references again, with no search of its own (so a looser form may be lower in it) and with the slab scaled to its own lattice, at 510 eV (570 for vdW-DF2). The free adsorbate is in a box, at Γ with 0.01 eV of smearing, relaxed from a conformer that the learned potential OrbMol chose. The DFT code's cutoffs are the middle of a smooth edge, and its single points have its search for lower electronic states. The slab's runs have no spin, and that with the adsorbate was tested for a magnetic state.", "slab": "The slab was cut from the bulk crystal, with 4 atomic layers. The lowest 2 are held at the bulk's places. Its pattern was then repeated in a wider cell. Its cell has 96 W and 12 O, and one adsorbate on one side, which is 0.59 per nm².", "search": "The learned potential PET-MAD with D3 and another learned potential proposed poses from 240 starts and 64 further moves. DFT took a few steps in 14 trials, and went on to relax 2. The search was for the whole molecule, and didn't look for its reactions, whose products may lie much lower. A further search with PET-MAD, from 80 more starts, let the molecule's ligands slip on its metal, and DFT's trials include its best whole poses. Starts were put in contact, so a barrier may lie between the gas and a structure here.", "known_errors": "This sort of face wasn't checked against measurements. On others r²SCAN+rVV10 mostly bound small adsorbates too strongly, with mean errors of 23% for atoms, radicals and CO on bare metals, 31% for other molecules there and 41% on bare conducting compounds. Against the RPA on its own structures, on Cu, Ru, Mo and TiN, r²SCAN+rVV10 bound molecules more strongly by 0.42 eV on average (44%, in 38 cases), and atoms and radicals by 0.45 eV (12%, in 17). rev-vdW-DF2 did so by 21% and 13%. In 70 random cases, two searches that were at least as thorough as this one differed by over 0.05 eV in five (by up to 1.2 eV, or about 50%), and in a sixth only one of them found a minimum with the molecule whole. So a lower structure is missed in a few per cent or more. In 25 cases, 1.3 to 2 times the area moved the energy by 0.02 eV on average (1%), and 0.19 at most. On ten metallic faces two more held layers moved CO's and O's energies by 0.06 eV on average (2%), and by 0.13 at most.", "adsorption_energy_eV": {"r²SCAN+rVV10": -2.68, "rev-vdW-DF2": -2.23, "vdW-DF2": 0.1}, "agreement": "The functionals disagree on the sign, which is negative only in r²SCAN+rVV10 and rev-vdW-DF2. They span 2.78 eV, or 104% of r²SCAN+rVV10's value.", "in_r²SCAN+rVV10": {"geometry": {"about": "A bond here is a distance within 0.4 Å of the sum of two covalent radii, or 0.3 Å with H.", "binding": "3 of its C are each bonded to 3 W of the surface; 1 of its Co is bonded to 1 W of the surface; 3 of its O are each bonded to 1 W of the surface. Within the slab 2 W–O bonds opened and 2 W–O bonds formed.", "bonds_to_the_surface": {"adsorbate C (which had bonds to 1 Co and 1 O) to surface W (which had 1 O among its neighbours)": {"ang": [2.11, 2.16, 2.31, 2.37, 2.55], "bond_index_ICOBI": [0.66, 0.43, 0.29, 0.23, 0.25]}, "adsorbate Co (which had bonds to 5 C and 1 Co) to surface W (which had 2 O among its neighbours)": {"ang": [2.65], "bond_index_ICOBI": [0.18]}, "adsorbate C (which had bonds to 1 Co and 1 O) to surface W (which had 2 O among its neighbours)": {"ang": [2.21, 2.3, 2.36, 2.42], "bond_index_ICOBI": [0.44, 0.38, 0.37, 0.29]}, "adsorbate O (which had bonds to 1 C) to surface W (which had 1 O among its neighbours)": {"ang": [2.15, 2.19, 2.25], "bond_index_ICOBI": [0.36, 0.34, 0.31]}}, "height_of_its_lowest_C_over_the_outermost_O_ang": 0.43, "its_most_changed_bonds_free_and_adsorbed_ang": {"C–O": [[1.142, 1.268], [1.142, 1.253], [1.143, 1.245], [1.144, 1.142]], "Co–C": [[1.783, 1.877], [1.784, 1.873], [1.749, 1.824], [1.966, 2.019]], "Co–Co": [[2.445, 2.517]]}, "largest_move_in_the_slab_but_for_H_ang": {"O": 2.8}, "shortest_distance_to_its_periodic_images_ang": 6.94}, "parts_of_the_energy_eV": {"straining_the_slab": 1.45, "straining_the_adsorbate": 3.47, "joining_the_two_in_those_shapes": -7.6}, "rVV10's_term_within_the_whole_eV": -1.41, "bader_charges_e": {"net_on_the_adsorbate's_atoms": -2.23, "at_its_closest_bonds_before_and_after": {"adsorbate Co (which had bonds to 5 C and 1 Co)": [0.66, 0.55], "adsorbate O (which had bonds to 1 C)": [-1.19, -1.16], "surface W (which had 2 O among its neighbours)": [0.65, 0.6], "adsorbate C (which had bonds to 1 Co and 1 O)": [1.01, 0.14]}}, "dipole_of_the_free_adsorbate_debye": 2.81, "work_function_clean_and_covered_eV": [5.13, 4.98], "d_band_centre_of_the_clean_site_from_the_fermi_level_eV": {"W": -0.18}, "other_relaxed_structures": [{"binding": "1 of its C is bonded to 3 W of the surface; 1 of its O is bonded to 2 W of the surface; 1 of its O is bonded to 1 W of the surface; 1 of its C is bonded to 2 W of the surface.", "closest_bonds": ["adsorbate C (which had bonds to 1 Co and 1 O) to surface W (which had 2 O among its neighbours), 2.18 Å", "adsorbate O (which had bonds to 1 C) to surface W (which had 1 O among its neighbours), 2.09 Å"], "energy_from_the_same_zero_eV": -1.8}], "structure": {"about": "In Å, from the slab's nearest atom, with z along the outward normal.", "cell_ang": [[13.78, 0.0, 0.0], [-3.989, 12.308, 0.0], [0.0, 0.0, 32.0]], "adsorbate": ["C 0.22 -0.05 6.14", "C 0.34 0.15 4.62", "C 0.03 1.61 4.28", "C 1.78 -0.17 4.19", "C -0.61 -0.82 3.98", "C -0.88 -2.13 3.86", "Co -1.10 -1.36 2.10", "C -1.44 0.38 1.49", "O -2.11 1.38 1.91", "C -2.13 -2.78 1.44", "O -2.65 -3.80 1.96", "C 0.55 -1.94 1.57", "O 1.59 -2.38 2.08", "Co -2.52 -1.16 4.17", "C -2.62 -1.52 5.88", "O -2.70 -1.80 6.98", "C -3.27 0.48 4.17", "O -3.82 1.47 4.27", "C -3.99 -2.11 3.76", "O -4.99 -2.63 3.63", "H 0.98 0.56 6.63", "H 0.38 -1.09 6.42", "H -0.76 0.27 6.50", "H -1.00 1.87 4.54", "H 0.70 2.26 4.84", "H 0.17 1.81 3.22", "H 2.05 -1.20 4.42", "H 1.92 -0.01 3.12", "H 2.46 0.49 4.73", "H -0.51 -3.11 4.10"], "nearest_atoms_of_the_slab": ["W 0.00 0.00 0.00", "W -1.85 2.08 -0.10", "W 1.90 -2.02 -0.12", "W -3.23 -4.06 -0.13", "W -0.56 -3.06 -0.10", "W -2.50 -1.07 -0.14", "O 1.15 1.43 1.06", "O 2.97 -0.56 1.02", "O -4.89 -3.67 1.01", "O -0.72 3.49 1.03", "O -0.34 -4.86 1.03", "O -4.15 -0.61 1.02", "W -4.27 1.04 -0.14", "O 4.62 -2.74 1.02", "W -1.44 -6.06 -0.19", "W -5.12 -2.02 -0.12", "W 3.65 -4.06 -0.17", "W 2.69 1.05 -0.16", "W 1.26 -5.15 -0.13", "W 0.87 3.06 -0.15", "W -3.61 4.15 -0.17", "W -2.79 -2.54 -2.33", "W -2.06 0.53 -2.34", "O -5.92 1.38 1.00"]}}, "as_the_other_functionals_relaxed_it": {"rev-vdW-DF2": {"lattice_longer_by_percent": 0.3, "bond_from_its_C_to_W_ang": 2.12}, "vdW-DF2": {"lattice_longer_by_percent": 2.7, "binding": "2 of its C are each bonded to 3 W of the surface; 1 of its Co is bonded to 1 W of the surface; 1 of its C is bonded to 2 W of the surface; 3 of its O are each bonded to 1 W of the surface. Within the slab 2 W–O bonds opened and 2 W–O bonds formed.", "bond_from_its_C_to_W_ang": 2.15}}, "orbital_levels_from_the_vacuum_eV": {"about": "An empty level within 1.2 eV of the vacuum is left out.", "r²SCAN+rVV10": {"free_adsorbate": {"highest_filled": -6.08, "lowest_empty": -3.33}}}, "runs_below": "They are those on the slab with its adsorbate, and any that ran out of memory. The references' had like inputs, and are left out with their warnings. The first steps were stopped after six on purpose, which the DFT code can call a failure.", "run_times": ["relaxations with a learned potential, and not DFT (138 atoms): 48 s on one shared H100.", "search for poses with the learned potential PET-MAD-S 1.6.0 and D3, 2 runs (138 atoms): 1,461 to 2,101 s each on 16 vCPUs (AMD EPYC, Intel Xeon).", "run in the DFT code that needed more memory, 6 runs: 196 to 365 s each on 8 vCPUs (AMD EPYC, Intel Xeon).", "r²SCAN+rVV10 first steps from several poses in the DFT code, 4 runs (138 atoms): 715 to 1,952 s each on 16 vCPUs (AMD EPYC).", "r²SCAN+rVV10 relaxation, 2 runs (138 atoms): 575 to 1,675 s each on 16 vCPUs (AMD EPYC).", "r²SCAN+rVV10 single point (138 atoms): 1,392 s on 60 vCPUs (AMD EPYC).", "r²SCAN+rVV10 single point (138 atoms): 415 s on 32 vCPUs (AMD EPYC).", "rev-vdW-DF2 relaxation (138 atoms): 819 s on 16 vCPUs (AMD EPYC).", "rev-vdW-DF2 single point (138 atoms): 568 s on 32 vCPUs (Intel Xeon).", "vdW-DF2 relaxation (138 atoms): 1,025 s on 16 vCPUs (AMD EPYC).", "vdW-DF2 single point (138 atoms): 218 s on 32 vCPUs (AMD EPYC)."]}